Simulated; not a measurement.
{"formula": "Si", "space_group": "P6/mmm", "property": "effective masses", "method": {"name": "r²SCAN without spin–orbit coupling or phonons, as the bare bands' conductivity masses, averaged over each edge's carriers at 300 K", "program": "The DFT code and BoltzTraP2 26.3.1", "known_error": "In our tests against HSE06 with spin–orbit coupling, r²SCAN's mean masses were 8% off for the electrons of 12 semiconductors and 13% off for the holes of nine, which were mostly too light."}, "notes": ["A carrier's mass is the harmonic mean over directions.", "The distance to the next band is the least at one k-point, among the states within 0.1 eV of the edge.", "The remaining notes are on the crystal's structure and ground state.", "The gap in r²SCAN is typically 20 to 30% too narrow, by our tests."], "caution": "The crystal's structure or ground state is in some doubt; see the notes after the results.", "values": {"electron_mass_mₑ": 0.49, "electron_masses_by_direction_mₑ": {"in the ab plane": 0.4, "along c": 0.88}, "electron_density_of_states_mass_mₑ": 0.51, "effective_density_of_conduction_states_at_300_K_per_cm3": 9.1e+18, "conduction_bottom_at": "A", "distance_to_the_next_conduction_band_eV": 0.28, "hole_mass_mₑ": 0.44, "hole_masses_by_direction_mₑ": {"in the ab plane": 0.31, "along c": 4.2}, "hole_density_of_states_mass_mₑ": 0.7, "effective_density_of_valence_states_at_300_K_per_cm3": 1.5e+19, "valence_top_at": "Γ", "distance_to_the_next_valence_band_eV": 0.0}, "measured": ["Measured on Si (phase not stated): electron mass 0.19 m_e (smallest effective mass).", "Measured on Si (phase not stated): electron mass 0.19 m_e (lowest value of the anisotropic mass).", "Measured on Si (Fd-3m): electron mass 0.26 mₑ (a conductivity mass).", "Measured on Si (phase not stated): electron mass 0.19 m_e (light electrons (smaller of two masses)).", "Measured on Si (phase not stated): hole mass 0.16 m_e (smallest effective mass).", "Measured on Si (Fd-3m): hole mass 0.49 m_e (300 K).", "Measured on Si (phase not stated): hole mass 0.16 m_e (lowest hole mass).", "Measured on Si (Fd-3m): hole mass 0.537 m_e.", "Measured on Si (Fd-3m): hole mass 0.55 m_e (density-of-states)."], "structure": {"cell": {"a": 10.179, "c": 10.341}, "sites": [["Si", "4h", "1/3", "2/3", 0.3877], ["Si", "6j", 0.2421, 0, 0], ["Si", "6m", 0.1325, 0.265, 0.5], ["Si", "12n", 0.3805, 0, 0.1867], ["Si", "12o", 0.2094, 0.4188, 0.3121]], "relaxed_in": "r²SCAN", "starting_structure": "a calculated one from the Alexandria database"}, "ground_state": {"method": "r²SCAN", "program": "dft", "energy_above_hull_meV_per_atom": 111, "magnetic_order": "none"}, "notes_on_the_results": {"notes": ["The remaining notes are on the crystal's structure and ground state.", "Another structure of this formula, a measured one (COD 4104917) in space group Fd-3m, lies 111 meV per atom below the crystal."]}, "run_times": {"this_property": ["r²SCAN single point with band energies, 6 runs (40 atoms, 3×3×3 k-mesh): from 12 s (bands at 12 k-points) to 93 s (bands at 320 k-points) on 16 vCPUs (AMD EPYC), summing to 4.8 min.", "BoltzTraP2, band interpolation and Boltzmann transport (40 atoms, 12 bands, 299 irreducible k-points): 7 s on 4 vCPUs (AMD EPYC).", "Together these used 77 vCPU-minutes."]}}